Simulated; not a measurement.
{"formula": "Sc6InAl", "space_group": "P4/mmm", "property": "electric field gradients and quadrupole couplings", "method": {"name": "r²SCAN", "program": "dft", "known_error": "In our tests on 74 crystals, none a known magnet or with a U, 83 quadrupole couplings lay typically 10% from the measured ones, but small ones can be far off, and in four salts with nearly degenerate d orbitals Fe's Mössbauer splittings were mostly 1.6 to 3 times too large."}, "notes": ["The gradients are for atoms at rest. Vzz is the tensor's principal value of largest size. A coupling is the size of eQVzz/h, for the isotope's tabulated quadrupole moment Q (Stone, IAEA, INDC(NDS)-0833, 2021). A site's number counts its element's sites in the structure's order.", "Spin–orbit coupling is left out, which can move the gradients at and beside In. In our tests it moved some heavy elements' by next to nothing, and Bi's in Bi₂Se₃ by over half.", "The gradients are those of the magnetic state, whose order, uneven filling of the orbitals or slight distortion can give a site a gradient or an asymmetry that the structure's symmetry forbids. Where it makes a site's atoms differ, the largest is given. An NQR line leaves out the hyperfine field of that order, which would split it.", "The remaining notes are on the crystal's structure and ground state.", "r²SCAN can give a metal moments that are too large, or that the real one lacks, and can choose the wrong order."], "caution": "Some of these results are doubtful; see the notes after them.", "structure": {"cell": {"a": 4.484, "c": 8.966}, "sites": [["Sc", "1a", 0, 0, 0], ["Sc", "1b", 0, 0, 0.5], ["Sc", "4i", 0, 0.5, 0.255], ["In", "1c", 0.5, 0.5, 0], ["Al", "1d", 0.5, 0.5, 0.5]], "relaxed_in": "r²SCAN", "starting_structure": "a calculated one from the Alexandria database"}, "values": {"sites": {"Sc1": {"Vzz_1e21_V_per_m2": -1.23, "asymmetry": 0.0, "isotope": "45Sc", "quadrupole_coupling_size_MHz": 6.55, "highest_NQR_line_MHz": 1.4}, "Sc2": {"Vzz_1e21_V_per_m2": -1.18, "asymmetry": 0.0, "isotope": "45Sc", "quadrupole_coupling_size_MHz": 6.28, "highest_NQR_line_MHz": 1.34}, "Sc3": {"Vzz_1e21_V_per_m2": -1.23, "asymmetry": 0.03, "isotope": "45Sc", "quadrupole_coupling_size_MHz": 6.54, "highest_NQR_line_MHz": 1.4}, "In": {"Vzz_1e21_V_per_m2": 1.07, "asymmetry": 0.0, "isotope": "115In", "quadrupole_coupling_size_MHz": 20.0, "highest_NQR_line_MHz": 3.33}, "Al": {"Vzz_1e21_V_per_m2": -0.22, "asymmetry": 0.0, "Vzz_axis": "along c", "isotope": "27Al", "quadrupole_coupling_size_MHz": 0.765, "highest_NQR_line_MHz": 0.229}}}, "ground_state": {"method": "r²SCAN", "program": "dft", "energy_above_hull_meV_per_atom": 27, "magnetic_order": "ferromagnetic"}, "notes_on_the_results": {"notes": ["By Löwdin's projections, Al's p orbital along the axis of Vzz holds 0.99 electrons, and the two across it 0.98 each on average. These counts move charge from anions to cations, so they compare only between sites with like neighbours, and to about 0.03 electron. In our tests an imbalance of under 0.2 electron followed the gradient poorly.", "At Sc1, Sc2, Sc3 and In, a coarser mesh of k-points may change the gradient by up to a quarter, or by 0.04 × 10²¹ V/m² where it is small."]}, "run_times": {"this_property": ["r²SCAN single point with electric field gradients, 2 runs (8 atoms, spin-polarised): 24 s (980 k-points) and 44 s (2,250 k-points) on 16 vCPUs (AMD EPYC).", "r²SCAN single point (8 atoms, 512 k-points, spin-polarised): 72 s on 4 vCPUs (AMD EPYC).", "Together these used 23 vCPU-minutes."]}}